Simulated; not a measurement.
{"formula": "RbAgRuCl6", "space_group": "C2", "property": "refractive index and optical absorption", "method": {"name": "r²SCAN+rVV10 by independent particles, moved to HSE06's gap, without excitons, local fields, phonons or spin–orbit coupling", "program": "dft", "known_error": "We have no test on magnets, and in our tests on 54 other crystals with direct gaps over 1.2 eV, it missed the refractive index measured below the gap by 3% on average."}, "notes": ["The onsets share the error of HSE06's gap. In our one test on a magnet of a 4d or 5d metal HSE06's gap was about 2 eV wider than the measured one, and in 44 magnetic insulators of 3d metals it missed by 0.7 eV on average.", "Coordinates of k are in the reciprocal axes of the conventional cell.", "The remaining notes are on the crystal's structure and ground state.", "Without a U, the gap in r²SCAN+rVV10 of a compound with moments on an open d shell can be several times too narrow.", "r²SCAN+rVV10 can choose the wrong magnetic order, or give one to a crystal that really has none."], "caution": "Some of these results are doubtful; see the notes after them.", "values": {"refractive_index_at_long_wavelengths": 2.2, "electronic_permittivity": 4.84, "refractive_index_at_589_nm": 1.96, "refractive_index_at_589_nm_by_polarisation": {"at 15° from c": 1.83, "at 32° from a": 2.01, "along b": 2.03}, "birefringence_at_long_wavelengths": 0.365, "birefringence_at_589_nm": 0.2, "abbe_number": null, "onset_of_direct_absorption_at_1_per_μm_eV": 1.47, "onset_above_band_gap_eV": 0.05, "onset_of_direct_absorption_at_10_per_μm_eV": 1.6, "direct_absorption_at_589_nm_per_μm": 4.4, "efficiency_of_an_ideal_solar_cell_0.5_μm_thick_by_direct_absorption_percent": 30.9}, "structure": {"cell": {"a": 13.304, "b": 11.274, "c": 6.898, "beta": 107.69}, "sites": [["Rb", "2a", 0, 0, 0], ["Rb", "2b", 0, 0.429, 0.5], ["Ag", "4c", 0.2416, 0.6269, 0.2034], ["Ru", "4c", 0.2478, 0.224, 0.2591], ["Cl", "4c", 0.1181, 0.1671, 0.4125], ["Cl", "4c", 0.1199, 0.2499, 0.942], ["Cl", "4c", 0.1221, 0.6971, 0.432], ["Cl", "4c", 0.1236, 0.7731, 0.8943], ["Cl", "4c", 0.2229, 0.4179, 0.3445], ["Cl", "4c", 0.2359, 0.5262, 0.8327]], "relaxed_in": "r²SCAN+rVV10", "starting_structure": "a calculated one from the Alexandria database"}, "ground_state": {"method": "r²SCAN+rVV10", "program": "dft", "energy_above_hull_meV_per_atom": 56, "magnetic_order": "ferromagnetic", "kind_of_order_is_decided_in_this_method": false}, "notes_on_the_results": {"notes": ["Every transition is moved up by 1.25 eV, which makes the least direct gap 1.47 eV, as in HSE06. The band gap in HSE06 is 1.42 eV, and without phonons nothing is absorbed between the two.", "The transition across r²SCAN+rVV10's least direct gap, at a point near k = (0.83, 0, 0.18), is weak: its Kane energy 2|p|²/m is 0.04 eV, as a mean over polarisations. No transition at that point up to 3.0 eV higher has a mean Kane energy of 1 eV.", "Some polarisation reaches 1 per μm at 1.47 eV, and at 1.59 eV all of them do, a spread of 0.12 eV. The first polarisation lies at 8° from c and the last nearly perpendicular to the bc plane, 88° apart.", "Up to 8 eV, the mean ε₂, smoothed by 0.1 eV, has 5 peaks, of which the lowest in energy and the most prominent are 5.2 at 1.7 eV, 2.5 at 3.7 eV, 2.9 at 5.8 eV and 3.3 at 7.4 eV.", "Light of 589 nm lies above the direct gap, so the index there is the real part of a complex one, which we haven't tested and which can change fast with the wavelength. The mean index rises by 0.1452 from 656 to 486 nm, for an Abbe number of 6.7, which doesn't count, since the crystal absorbs at or near those wavelengths.", "Sunlight (AM1.5G) offers 32.2 mA/cm² above the band gap of 1.42 eV, of which a film 500 nm thick on a mirror, with no reflection at its front, absorbs 30.0 by direct transitions. With only the radiative loss of a perfect absorber with that gap, a film's efficiency would be 30.9%. That is as uncertain as the absorption near the edge.", "The shift exceeds the gap that it corrects, so the strength of the absorption near the edge is uncertain. Where that absorption is strong, the index is uncertain too, even at long wavelengths. In a magnet one shift for all transitions is crude, and those within an ion's own shell, which colour many such crystals, are missing.", "The remaining notes are on the crystal's structure and ground state.", "The crystal's relaxation began in space group P312 with 9 atoms in the primitive cell, and didn't keep that symmetry.", "The magnetic order is undecided, since an order that lay near or below parallel spins in rougher runs has no final run on this structure.", "The ground state leaves out spin–orbit coupling, which is strong on Ru, and can change or remove the moments, and with them the order and any gap."]}, "run_times": {"this_property": ["HSE06 single point with band energies (18 atoms, 18 k-points, bands at 6 k-points, spin-polarised): 62 s on 16 vCPUs (AMD EPYC).", "r²SCAN+rVV10 single point with independent-particle optics (18 atoms, 90 k-points, 186 bands, k·p interpolation between the k-points, spin-polarised): 3.4 min on 16 vCPUs (Intel Xeon).", "r²SCAN+rVV10 single point with independent-particle optics (18 atoms, 90 k-points, 1 k-point for the optics, 34 empty bands, spin-polarised): 63 s on 16 vCPUs (AMD EPYC).", "Together these used 88 vCPU-minutes."]}}